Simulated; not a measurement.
{"formula": "Y2MgZrO6", "space_group": "P2_1/c", "property": "Seebeck coefficient against doping and temperature", "of": {"carriers": "electrons"}, "method": {"name": "Boltzmann equation at a constant relaxation time, on HSE06's bands with spin–orbit coupling, as our own script fitted them to its levels and r²SCAN's", "program": "The DFT code and BoltzTraP2 26.3.1", "known_error": "In our only tests with gaps over 1 eV in r²SCAN, on three oxides and TiCoSb, whose gaps reach 2.2 eV, it fell short of all 14 measured coefficients, typically by a third."}, "notes": ["BoltzTraP2 interpolated the bands from 152 k-points that symmetry leaves distinct, and misses further points near the edges by about 3 meV.", "Each mass is that of one parabolic band with as many electrons and the same conductivity or Seebeck coefficient.", "The values without an axis are for grains of all orientations side by side. In so low a symmetry the axes are the conductivity's principal ones, which are found anew at each doping and temperature.", "While one sign of carrier conducts, the coefficient depends on how the relaxation time changes with energy, and not on its length. The second set of values has scattering in proportion to the density of states, which in doped crystals missed measurements by more, nearly always falling short, and sometimes had the wrong sign.", "The highest power factor is sought among the dopings of 10¹⁷ to 10²¹ per cm³ that give the coefficient the carriers' own sign, and leave the Fermi level within 0.5 eV of the gap.", "Doping only moves the Fermi level in the static crystal's bands, which is crude at 10²¹ per cm³. Phonon drag and polarons are left out, and whether the crystal can be so doped or so heated isn't calculated.", "The remaining notes are on the crystal's structure and ground state.", "The gap in r²SCAN is typically 20 to 30% too narrow, by our tests."], "values": {"net_doping_per_cm3": [1e+18, 1e+19, 1e+20, 1e+21], "seebeck_coefficient_microvolt_per_K": {"300 K": [-531, -334, -154, -43], "600 K": [-632, -434, -244, -98], "900 K": [-705, -507, -312, -143]}, "seebeck_coefficient_with_scattering_by_density_of_states_microvolt_per_K": {"300 K": [-472, -277, -103, 20], "600 K": [-563, -366, -174, -10], "900 K": [-628, -430, -234, -53]}, "seebeck_coefficient_by_axis_microvolt_per_K": {"best conducting": {"300 K": [-535, -339, -159, -53], "600 K": [-641, -444, -253, -108], "900 K": [-714, -516, -322, -151]}, "second": {"300 K": [-527, -330, -149, -36], "600 K": [-624, -426, -235, -88], "900 K": [-696, -498, -303, -134]}, "third": {"300 K": [-528, -332, -150, -26], "600 K": [-625, -427, -236, -86], "900 K": [-698, -500, -305, -136]}}, "conductivity_over_relaxation_time_1e18_per_ohm_m_s": {"300 K": [0.02, 0.2, 1.9, 12], "600 K": [0.015, 0.15, 1.5, 9.4], "900 K": [0.01, 0.1, 0.97, 7.0]}, "conductivity_over_relaxation_time_by_axis_1e18_per_ohm_m_s": {"best conducting": {"300 K": [0.026, 0.26, 2.5, 18], "600 K": [0.021, 0.21, 2.0, 14], "900 K": [0.014, 0.14, 1.4, 11]}, "second": {"300 K": [0.022, 0.22, 2.0, 11], "600 K": [0.016, 0.16, 1.5, 8.9], "900 K": [0.01, 0.1, 0.95, 6.6]}, "third": {"300 K": [0.013, 0.13, 1.2, 6.2], "600 K": [0.0093, 0.093, 0.87, 5.1], "900 K": [0.0059, 0.059, 0.56, 3.9]}}, "fermi_level_above_the_conduction_band_bottom_eV": {"300 K": [-0.1, -0.03, 0.04, 0.2], "600 K": [-0.26, -0.14, -0.01, 0.16], "900 K": [-0.46, -0.28, -0.1, 0.11]}, "conductivity_mass_in_electron_masses": {"300 K": [1.4, 1.4, 1.5, 2.4], "600 K": [1.8, 1.8, 1.9, 3.0], "900 K": [2.8, 2.8, 2.9, 4.0]}, "seebeck_mass_in_electron_masses": {"300 K": [1.3, 1.3, 1.4, 1.4], "600 K": [1.5, 1.5, 1.5, 1.8], "900 K": [1.7, 1.7, 1.7, 1.9]}, "highest_power_factor_over_relaxation_time_1e10_W_per_m_K2_s": {"300 K": 4.5, "600 K": 10, "900 K": 15}, "doping_at_that_power_factor_per_cm3": {"300 K": 1e+20, "600 K": 3e+20, "900 K": 7e+20}, "seebeck_coefficient_at_that_power_factor_microvolt_per_K": {"300 K": -141, "600 K": -155, "900 K": -170}, "gap_of_these_bands_eV": 6.12}, "structure": {"cell": {"a": 5.408, "b": 5.687, "c": 9.517, "beta": 123.51}, "sites": [["Y", "4e", 0.2239, 0.0629, 0.7464], ["Mg", "2a", 0, 0, 0], ["Zr", "2d", 0.5, 0, 0.5], ["O", "4e", 0.1273, 0.1948, 0.4361], ["O", "4e", 0.2343, 0.6977, 0.4281], ["O", "4e", 0.3825, 0.0566, 0.252]], "relaxed_in": "r²SCAN", "starting_structure": "a guess, made by putting other elements into a known structure and scaling its cell"}, "ground_state": {"method": "r²SCAN", "program": "dft", "energy_above_hull_meV_per_atom": 51, "magnetic_order": "none"}, "notes_on_the_results": {"notes": ["The bands are r²SCAN's, corrected by a fit to HSE06's own levels at 38 k-points. Near the edges the fit misses a point that is left out of it by about 6 meV, on average.", "The bands have a gap of 6.12 eV, against a gap of 5.04 eV in r²SCAN with spin–orbit coupling.", "Within 0.3 eV of their bottom, the conduction bands have minima at the zone-boundary point k = (0.5, 0, 0) (one valley), at the zone-boundary point k = (0.5, 0, 0) (one valley, 0.26 eV higher) and at the zone-boundary point k = (0, 0.5, 0.5) (one valley, shared by 2 bands, 0.28 eV higher). Here k is in the reciprocal axes of the conventional cell. Valleys with a barrier of under 15 meV between them count as one."]}, "run_times": {"this_property": ["r²SCAN+SOC single point with band energies, 6 runs (20 atoms, 36 k-points): from 12 s (bands at 5 k-points) to 60 s (bands at 63 k-points) on 16 vCPUs (Intel Xeon), summing to 3.1 min.", "Gaussian-process model of a hybrid's correction to the bands, 3 runs: 1 to 4 s each on 4 vCPUs (Intel Xeon), summing to 7 s.", "HSE06+SOC single point with band energies, 3 runs (20 atoms, 18 k-points, light settings): from 2.4 min to 2.7 min (both of those: bands at 9 k-points) on 16 vCPUs (Intel Xeon), summing to 7.6 min.", "BoltzTraP2, band interpolation and Boltzmann transport (20 atoms, 21 bands, 152 irreducible k-points): 18 s on 4 vCPUs (Intel Xeon).", "BoltzTraP2, band interpolation and search for valleys (20 atoms, 21 bands, 152 irreducible k-points): 3 s on 4 vCPUs (Intel Xeon).", "Together these used 2.9 vCPU-hours."]}}